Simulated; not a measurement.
{"material": "amorphous Hf₆₁Al₂₂Si₁₇ oxynitride with 38% N", "family": "amorphous high-κ oxides", "design": {"base": "Hf", "second": "Al", "second_percent": 22, "third": "Si", "third_percent": 17, "fourth": null, "fourth_percent": 0, "nitrogen": 38}, "nominal_atomic_percent": {"Al": 8.5, "Hf": 23.57, "N": 23.32, "O": 38.05, "Si": 6.57}, "method": "One cell of this glass, which learned potentials quenched from the melt and DFT then relaxed. One cell's values scatter about the glass's. Springs kept the hot anions from pairing. So fast a quench leaves more disorder than a real glass has, and the composition may really crystallise or unmix. VASP then calculated the cells in r²SCAN+rVV10 at one k-point, without spin. A cell counts as relaxed if no force is over 0.15 eV/Å. A learned potential proposes how the ions follow a strain or a field, and directions in which it slides are pinned. That can leave one cell's modulus a fifth too high. The moduli are Voigt's averages, an upper bound. Neighbours are counted within 1.32 times the cation's usual distance to its three nearest anions, and their means are over the cations. The mean bond length averages each kind of bond's median. The formation energy is from the elements' crystals and molecules, whose runs had their own cutoff and k-meshes, with no correction. The electrons' responses are plain r²SCAN's. The spectrum is of independent electrons on a finer mesh, with the empty bands raised by HSE06's shift. Tauc's line is fitted where α is 30,000 to 200,000 per cm, and no gap is given where it ends well below the cells' lowest transitions. The index is at 633 nm, from ε∞ in a finite field, with that spectrum's dispersion.", "check_against_measurements": {"summary": "Against measurements on dense films and bulk glasses of oxides and oxynitrides, this method's mean error, and its root-mean-square error in a change, were: density 1% low and 5% (45 cases); Young's modulus 18% low and 21% (29 cases); index 1% high and 3% (34 cases); dielectric constant κ 3% low and 37% (76 cases); Tauc gap 13% low and 23% (31 cases, and 1 with no value). Over amorphous materials of all sorts, they were 1% high and 2% for 50 bond lengths, and 1% high and 13% for 53 coordination numbers. No formation energy or thermal conductivity was compared.", "properties": {"density": {"bar": "met", "least_change_taken_as_resolved": "12%"}, "Young's modulus": {"bar": "missed, with an error in a change of 21% (23% among films), against a bar of 11% and 64% for predicting no change", "least_change_taken_as_resolved": "26%"}, "refractive index": {"bar": "missed, with an error in a change of 4.1% among films, against a bar of 3.5% and 19% for predicting no change", "least_change_taken_as_resolved": "7%"}, "dielectric constant κ": {"bar": "missed, with an error in a change of 37% (45% among films), against a bar of 15% and 90% for predicting no change", "least_change_taken_as_resolved": "57%"}, "Tauc gap": {"bar": "missed, with an error in a change of 23%, against a bar of 9% and 39% for predicting no change", "least_change_taken_as_resolved": "26%"}, "mean bond length": {"bar": "missed, with an error in a change of 2.7% among films, against a bar of 2% and 22% for predicting no change", "least_change_taken_as_resolved": "4%"}, "mean coordination number": {"bar": "missed, with an error in a change of 13% (15% among films), against a bar of 10% and 69% for predicting no change", "least_change_taken_as_resolved": "17%"}}}, "atoms_in_the_cell": {"Al": 8, "Hf": 23, "N": 22, "O": 37, "Si": 6}, "density_g_per_cm3": 7.644, "youngs_modulus_gpa": 169.862, "mean_coordination": 5.405, "mean_bond_length_angstrom": 2.027, "formation_energy_ev_per_atom": -2.701, "static_dielectric_constant": 16.367, "refractive_index": 2.179, "tauc_gap_ev": 3.716, "bulk_modulus_gpa": 143.154, "shear_modulus_gpa": 65.219, "electronic_dielectric_constant": 4.545, "hse06_gap_between_levels_at_gamma_ev": 3.734, "failures": [], "structure_from_the_learned_potential": {"cubic_cell_side_angstrom": 10.56, "positions_angstrom": {"Al": [[5.55, 1.78, 2.249], [1.215, 5.403, 9.475], [8.891, 4.494, 0.51], [3.951, 4.599, 3.498], [7.868, 1.444, 0.088], [6.218, 0.926, 7.954], [8.77, 6.433, 8.506], [6.441, 0.347, 4.82]], "Hf": [[1.338, 8.261, 8.817], [10.205, 3.698, 6.587], [4.077, 3.933, 0.738], [6.853, 8.365, 6.775], [10.542, 7.398, 1.544], [3.491, 0.266, 0.06], [6.911, 4.048, 8.604], [8.685, 2.055, 3.25], [7.191, 6.902, 0.859], [0.561, 0.132, 1.115], [4.587, 6.275, 8.519], [3.3, 10.105, 3.691], [6.698, 9.717, 2.234], [8.914, 9.564, 9.543], [0.408, 0.109, 6.578], [3.787, 9.696, 7.038], [3.504, 7.565, 1.118], [6.151, 3.633, 5.596], [9.719, 5.124, 3.505], [1.631, 2.502, 8.586], [5.877, 9.126, 9.709], [0.976, 3.173, 1.244], [1.864, 7.18, 4.662]], "N": [[7.293, 1.207, 1.818], [10.492, 8.836, 5.091], [4.945, 9.523, 0.908], [9.974, 9.258, 7.769], [0.031, 1.873, 7.483], [6.324, 2.593, 7.357], [5.188, 0.245, 3.374], [1.667, 1.496, 10.469], [8.92, 6.16, 1.608], [0.61, 6.493, 3.173], [2.006, 10.029, 7.765], [2.132, 1.161, 4.75], [7.704, 8.787, 0.62], [9.894, 0.764, 4.649], [8.568, 4.817, 7.507], [0.289, 1.583, 2.456], [7.237, 0.262, 9.314], [9.295, 3.602, 2.095], [8.631, 7.236, 6.696], [7.784, 9.764, 4.018], [5.06, 8.205, 7.842], [0.099, 3.329, 4.54]], "O": [[2.999, 5.672, 4.555], [8.102, 4.181, 5.16], [6.936, 2.035, 4.52], [1.66, 6.766, 0.504], [2.632, 6.461, 8.706], [5.163, 4.566, 9.668], [5.287, 7.111, 10.308], [7.59, 7.992, 8.782], [4.411, 0.705, 5.858], [5.146, 3.467, 2.495], [5.623, 5.27, 4.225], [6.253, 7.419, 2.615], [10.154, 5.604, 5.534], [6.608, 10.354, 6.558], [2.397, 4.03, 10.106], [9.477, 0.707, 0.026], [5.927, 7.706, 5.195], [1.076, 7.389, 6.79], [1.007, 4.346, 7.929], [7.857, 5.628, 9.896], [5.804, 5.294, 7.191], [4.174, 3.197, 4.942], [10.545, 4.372, 10.432], [2.867, 8.879, 10.082], [10.131, 9.314, 2.507], [8.016, 6.379, 4.342], [2.491, 10.474, 1.867], [4.689, 0.207, 8.747], [7.875, 3.142, 10.199], [2.568, 3.701, 2.286], [3.12, 8.858, 5.315], [2.912, 8.158, 2.936], [2.999, 2.389, 7.187], [4.607, 1.875, 0.665], [0.165, 8.965, 10.487], [10.422, 6.696, 9.109], [4.094, 5.712, 1.755]], "Si": [[10.139, 8.041, 6.512], [6.412, 6.675, 4.067], [0.655, 1.797, 4.121], [3.356, 1.975, 5.67], [9.506, 9.734, 4.046], [8.546, 5.687, 5.919]]}}, "structure_relaxed_by_dft": {"cubic_cell_side_angstrom": 10.54, "positions_angstrom": {"Al": [[5.556, 1.764, 2.251], [1.211, 5.406, 9.486], [8.861, 4.478, 0.511], [3.941, 4.574, 3.471], [7.865, 1.449, 0.09], [6.214, 0.94, 7.961], [8.748, 6.433, 8.495], [6.383, 0.356, 4.837]], "Hf": [[1.35, 8.236, 8.817], [10.186, 3.692, 6.573], [4.1, 3.911, 0.721], [6.853, 8.359, 6.733], [10.476, 7.385, 1.497], [3.472, 0.273, 0.06], [6.906, 4.048, 8.581], [8.659, 2.046, 3.261], [7.144, 6.863, 0.855], [0.548, 0.138, 1.124], [4.584, 6.264, 8.467], [3.288, 10.073, 3.674], [6.691, 9.677, 2.242], [8.905, 9.56, 9.516], [0.431, 0.106, 6.567], [3.799, 9.687, 7.016], [3.52, 7.556, 1.104], [6.138, 3.634, 5.567], [9.677, 5.119, 3.493], [1.629, 2.516, 8.587], [5.857, 9.107, 9.685], [0.992, 3.199, 1.263], [1.835, 7.158, 4.638]], "N": [[7.3, 1.187, 1.82], [10.483, 8.781, 5.061], [4.931, 9.459, 0.938], [9.962, 9.235, 7.747], [0.043, 1.87, 7.47], [6.317, 2.6, 7.327], [5.173, 0.247, 3.366], [1.686, 1.503, 10.463], [8.885, 6.118, 1.604], [0.585, 6.481, 3.127], [2.018, 10.009, 7.769], [2.13, 1.154, 4.745], [7.698, 8.74, 0.618], [9.871, 0.751, 4.649], [8.569, 4.815, 7.489], [0.279, 1.596, 2.456], [7.228, 0.271, 9.317], [9.259, 3.581, 2.089], [8.621, 7.217, 6.694], [7.74, 9.721, 4.073], [5.055, 8.19, 7.816], [0.109, 3.327, 4.532]], "O": [[2.972, 5.646, 4.52], [8.109, 4.164, 5.146], [6.902, 2.031, 4.512], [1.645, 6.751, 0.47], [2.637, 6.442, 8.701], [5.152, 4.56, 9.631], [5.281, 7.089, 10.258], [7.569, 8.018, 8.744], [4.426, 0.709, 5.821], [5.165, 3.457, 2.483], [5.603, 5.258, 4.208], [6.242, 7.403, 2.615], [10.151, 5.613, 5.508], [6.59, 10.341, 6.571], [2.38, 4.022, 10.127], [9.477, 0.731, 0.015], [5.863, 7.709, 5.182], [1.089, 7.365, 6.794], [0.999, 4.347, 7.932], [7.831, 5.626, 9.859], [5.839, 5.307, 7.144], [4.169, 3.194, 4.922], [10.516, 4.357, 10.413], [2.898, 8.858, 10.056], [10.076, 9.305, 2.501], [7.975, 6.38, 4.363], [2.472, 10.45, 1.867], [4.685, 0.207, 8.741], [7.844, 3.146, 10.181], [2.596, 3.69, 2.302], [3.093, 8.842, 5.305], [2.886, 8.131, 2.918], [2.994, 2.389, 7.17], [4.624, 1.859, 0.661], [0.173, 8.965, 10.465], [10.389, 6.694, 9.123], [4.121, 5.693, 1.73]], "Si": [[10.129, 8.009, 6.499], [6.373, 6.671, 4.07], [0.651, 1.789, 4.118], [3.353, 1.973, 5.649], [9.467, 9.695, 4.058], [8.537, 5.68, 5.916]]}}, "run_times": ["melt and quench on the learned potential PET-MAD-S 1.6 (with VASP's single points, to correct its pressure), 6 runs (96 to 101 atoms): 3,044 to 4,038 s each on 4 vCPUs (Intel Xeon).", "r²SCAN+rVV10 relaxation in VASP, 6 runs (96 to 101 atoms): 240 to 3,306 s each on 16 vCPUs (AMD EPYC, Intel Xeon).", "r²SCAN response to a field in VASP, 4 runs (96 to 101 atoms): 897 to 4,258 s each on 16 vCPUs (AMD EPYC, Intel Xeon).", "r²SCAN+rVV10 force constants in VASP, 4 runs (96 to 101 atoms): 452 to 1,312 s each on 16 vCPUs (AMD EPYC, Intel Xeon).", "r²SCAN+rVV10 elastic constants in VASP, 6 runs (96 to 101 atoms): 728 to 1,534 s each on 16 vCPUs (AMD EPYC, Intel Xeon).", "HSE06 levels in VASP, 4 runs (96 to 101 atoms): 210 to 350 s each on 16 vCPUs (AMD EPYC).", "r²SCAN optical spectrum in VASP, 4 runs (96 to 101 atoms): 488 to 1,264 s each on 16 vCPUs (AMD EPYC, Intel Xeon)."]}